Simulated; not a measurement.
{"material": "amorphous SiO₂/largely crystalline HfO₂ with an oxide layer of 50% Sm and 50% Sr", "family": "dipole layers between amorphous silica and largely crystalline hafnia", "design": {"dopant": "Sm", "codopant": "Sr", "share": 50}, "added_cations_1e14_per_cm2": {"Sm": 3.63, "Sr": 3.63}, "method": "Learned potentials made this structure. NEP89 quenched the two films, and PET-MAD relaxed them, and then, with every mass set to 25 u, melted the middle of the stack at 5000 K, held it at 3200 K for 4.5 ps, cooled it to 1400 K in 9 ps and then to 100 K, and relaxed it. r²SCAN in our DFT code at 500 eV (PAW, Γ point, dipole correction) then relaxed it for up to 12 steps, towards 0.12 eV/Å. Atoms tagged 0 stayed where the potentials put them, and those tagged 2 moved as one body. The undoped stacks' and crystalline oxides' values were calculated beforehand in our DFT code, with the same PAW files. A threshold shift is the vacuum step of a blank, which is the same stack with a layer of HfO₂, less this stack's. The learned potential is poor for open 4f shells, so it melted Y in place of Sm, and only the DFT relaxation tells the two apart. There Sm is trivalent, with its 4f electrons held in the core, so their levels are left out of the gap.", "check_against_measurements": "This method missed its check: for six elements, differences between mean shifts were 0.32 V off, where 0.25 was allowed and predicting no change gives 0.44. That supports a large change's direction, and not its size. The other quantities are unchecked. No measured shift was compared for Sm. Measured with Sr alone, in other stacks: the most negative of five caps of unknown dose (Kirsch et al., Applied Physics Letters, 2008), whose shifts were 0.25 to 0.6 V in size (Sivasubramani et al., VLSI Symposium 2007).", "limits": "There is no silicon channel, gate metal or fixed charge, and the layer was put at the interface by hand. The potentials have no explicit long-range electrostatics. PET-MAD's energies favour large dipoles more than r²SCAN's do, so it probably exaggerates differences between layers. The slab's free faces can set its gap. The melt's height is fixed by an assumed volume for each oxide, which the added thickness mostly repeats.", "note": "This is one small glass. Its step scatters from glass to glass by 0.6 to 1.2 V, depending on the layer, so only the mean of many is a prediction. A state's shares are as our DFT code divides it among the atoms, and another division would give other shares.", "caution": "Some of these results are doubtful; see the notes after them.", "zero_of_the_shifts": "The blank only adds HfO₂ to HfO₂, which should shift nothing, yet its vacuum step lies 0.26 ± 0.05 V from that of the stack with no layer, for an unknown cause. So the zero of these shifts is unsure by about that much, and those from the blank were mostly more negative than the measured ones.", "threshold_shift_of_all_cells_V": {"mean": -0.923, "standard_error": 0.067, "cells": 128, "mean_from_the_stack_with_no_layer": -0.659}, "r2SCAN": {"vacuum_step_hafnia_less_silica_eV": 0.234, "slab_gap_eV": 3.894, "highest_filled_state_shares": {"O": 0.95, "Si": 0.0, "Hf": 0.05, "Sr": 0.0, "Sm": 0.0}, "lowest_empty_state_shares": {"O": 0.69, "Si": 0.15, "Hf": 0.03, "Sr": 0.04, "Sm": 0.08}, "threshold_shift_V": -2.233, "largest_force_left_eV_per_angstrom": 0.374, "dopants": {"Sm": {"effective_coordination_number": 5.47, "oxygen_bond_angstrom": 2.328, "share_of_its_oxygens_on_Si": 0.4, "share_of_its_oxygens_on_Hf": 0.6}, "Sr": {"effective_coordination_number": 4.83, "oxygen_bond_angstrom": 2.528, "share_of_its_oxygens_on_Si": 0.4, "share_of_its_oxygens_on_Hf": 0.6}}, "Si_O_Si_bridges": 44, "oxygens_on_one_Si": 8, "O_O_bonds": 0}, "HSE06_on_that_structure": {"vacuum_step_hafnia_less_silica_eV": 0.172, "slab_gap_eV": 4.897}, "structure_from_the_learned_potentials": {"cell_angstrom": [10.5, 10.5, 29.0], "elements": "O O O O Si O O Si O O O Si O O Si O O Si O O O O O O O O O O Si O Si O Si O O Si O Si O O O O Si O Si O O Si O O Si Si Si O O Si O O O O O Si Si O Si Si O Si Si Si O O O O O O O O O O O Hf Hf O Hf Hf O O O O O O O O O O O O O Hf O Hf O Hf O O O Hf O O O O Hf O O O O O Hf O Hf O Hf Hf Hf Hf Hf Hf Hf Hf O O O Hf Hf O O Hf O O O Hf O Hf Sr Sm O O Sr Sm Sm O Sm O O O O Sr O Sr O O", "tags": "101111010100111100110011010010011000100010010101010101110000000101001001112111112221212111222121222222121211122211112212112111112122122222221112111111111111111111", "positions_angstrom": [[1.246, 1.887, 9.795], [8.316, 8.392, 5.334], [6.697, 3.659, 10.436], [5.763, 1.617, 12.704], [4.505, 1.845, 11.801], [9.202, 6.307, 12.65], [6.318, 6.711, 5.155], [5.305, 4.415, 10.781], [1.421, 1.264, 5.409], [6.163, 9.945, 10.31], [6.534, 1.057, 5.834], [5.37, 5.598, 5.847], [3.674, 9.652, 9.85], [4.44, 5.013, 9.446], [7.683, 10.285, 10.802], [3.195, 1.083, 12.421], [9.181, 1.003, 5.475], [1.27, 0.757, 8.706], [8.058, 10.034, 12.306], [7.989, 1.317, 10.27], [0.269, 9.429, 5.61], [5.67, 9.144, 5.642], [10.178, 8.147, 11.356], [3.226, 7.255, 9.191], [2.613, 5.385, 7.45], [7.326, 7.404, 11.272], [7.86, 4.992, 8.011], [8.038, 2.604, 7.192], [5.986, 7.101, 12.148], [3.978, 0.631, 5.61], [2.709, 4.539, 6.066], [9.253, 6.229, 9.888], [3.496, 8.215, 10.487], [3.137, 3.019, 6.363], [5.168, 0.045, 7.907], [8.206, 8.943, 8.234], [0.986, 9.794, 9.488], [0.126, 0.5, 5.993], [1.202, 4.577, 5.474], [2.591, 0.856, 7.779], [4.172, 3.468, 11.503], [9.595, 8.329, 7.656], [6.825, 8.054, 5.916], [4.658, 7.817, 11.507], [2.78, 1.459, 6.278], [4.607, 1.501, 10.171], [8.992, 4.563, 5.672], [8.91, 7.067, 11.233], [10.44, 6.802, 5.681], [8.725, 2.962, 12.214], [10.389, 5.257, 6.154], [0.826, 9.257, 10.985], [3.793, 6.082, 8.291], [0.869, 10.388, 12.122], [9.268, 3.613, 9.747], [8.136, 2.865, 10.715], [3.939, 5.173, 5.178], [8.042, 10.459, 7.669], [7.034, 8.044, 7.545], [0.086, 0.824, 7.605], [4.993, 6.322, 7.248], [9.786, 8.22, 6.04], [7.77, 4.099, 6.662], [8.446, 9.175, 9.798], [9.235, 4.966, 8.881], [4.944, 0.084, 9.501], [6.305, 4.276, 6.003], [5.329, 0.082, 6.284], [1.96, 0.41, 13.25], [7.97, 1.132, 6.557], [10.423, 5.112, 7.789], [2.105, 8.206, 11.342], [0.778, 5.12, 14.467], [9.651, 3.599, 20.211], [5.724, 7.097, 23.791], [7.112, 4.629, 18.52], [4.53, 3.791, 20.101], [2.066, 5.678, 18.753], [4.74, 10.474, 20.153], [8.532, 5.536, 15.856], [8.487, 1.845, 22.028], [1.767, 8.842, 23.417], [4.353, 0.094, 22.318], [1.937, 0.226, 16.663], [9.6, 3.595, 22.318], [5.689, 5.449, 19.66], [5.765, 5.34, 21.835], [7.241, 10.111, 18.754], [7.032, 7.116, 19.292], [4.741, 8.773, 17.924], [8.166, 7.091, 23.843], [2.914, 0.093, 23.841], [3.238, 5.344, 22.029], [7.885, 7.956, 16.693], [0.473, 7.095, 23.789], [1.505, 0.385, 19.597], [5.724, 3.593, 23.792], [0.516, 8.841, 21.832], [2.915, 3.593, 23.845], [1.766, 5.343, 23.417], [8.166, 0.092, 23.841], [7.019, 8.842, 23.418], [7.025, 10.402, 15.799], [1.767, 1.841, 23.417], [9.96, 5.408, 17.987], [0.515, 5.344, 21.831], [9.619, 0.059, 20.243], [0.391, 8.994, 19.658], [4.544, 7.139, 20.11], [3.237, 1.844, 22.028], [8.489, 8.842, 22.028], [8.486, 5.344, 22.027], [10.414, 4.586, 16.105], [4.467, 5.411, 17.996], [1.612, 3.307, 19.641], [10.093, 7.083, 20.145], [8.165, 3.595, 23.844], [5.765, 1.835, 21.835], [3.326, 7.178, 18.188], [0.514, 1.834, 21.833], [3.149, 3.739, 18.45], [10.317, 8.878, 17.7], [7.017, 1.841, 23.419], [5.923, 8.87, 19.614], [8.41, 9.914, 17.082], [0.431, 5.172, 19.758], [0.107, 1.796, 19.671], [0.511, 1.56, 16.168], [4.352, 3.594, 22.321], [8.143, 6.19, 17.804], [2.915, 7.093, 23.842], [5.765, 8.841, 21.834], [1.408, 3.369, 16.889], [9.603, 0.094, 22.316], [7.018, 5.343, 23.419], [3.237, 8.843, 22.028], [0.474, 3.595, 23.787], [4.352, 7.095, 22.318], [5.725, 0.094, 23.79], [0.474, 0.093, 23.789], [9.798, 1.461, 17.822], [1.056, 8.975, 15.925], [2.61, 7.754, 16.398], [9.603, 7.094, 22.316], [6.248, 1.918, 19.396], [3.262, 0.08, 18.5], [5.641, 5.54, 11.88], [1.169, 4.879, 11.827], [2.083, 3.937, 9.913], [0.189, 3.427, 13.069], [0.926, 6.695, 12.951], [1.229, 1.636, 14.048], [8.359, 7.283, 14.578], [6.213, 7.5, 13.693], [2.331, 9.66, 14.219], [10.495, 7.811, 14.681], [2.239, 8.49, 19.175], [4.978, 9.087, 15.353], [9.897, 10.433, 15.602], [7.786, 1.258, 13.9], [4.079, 2.066, 18.03], [9.739, 2.965, 15.204]]}, "structure_after_r2SCAN": {"cell_angstrom": [10.5, 10.5, 29.0], "elements": "O O O O Si O O Si O O O Si O O Si O O Si O O O O O O O O O O Si O Si O Si O O Si O Si O O O O Si O Si O O Si O O Si Si Si O O Si O O O O O Si Si O Si Si O Si Si Si O O O O O O O O O O O Hf Hf O Hf Hf O O O O O O O O O O O O O Hf O Hf O Hf O O O Hf O O O O Hf O O O O O Hf O Hf O Hf Hf Hf Hf Hf Hf Hf Hf O O O Hf Hf O O Hf O O O Hf O Hf Sr Sm O O Sr Sm Sm O Sm O O O O Sr O Sr O O", "tags": "101111010100111100110011010010011000100010010101010101110000000101001001112111112221212111222121222222121211122211112212112111112122122222221112111111111111111111", "positions_angstrom": [[1.184, 1.923, 9.741], [8.316, 8.392, 5.334], [6.592, 3.576, 10.131], [5.313, 1.251, 12.766], [4.268, 1.87, 11.762], [9.404, 6.21, 12.633], [6.318, 6.711, 5.155], [5.342, 4.428, 10.704], [1.421, 1.264, 5.409], [6.095, 10.03, 10.342], [6.534, 1.057, 5.834], [5.37, 5.598, 5.847], [3.641, 9.68, 9.761], [4.418, 5.054, 9.448], [7.623, 10.268, 10.832], [2.738, 1.521, 12.182], [9.181, 1.003, 5.475], [1.27, 0.757, 8.706], [7.908, 10.015, 12.374], [8.0, 1.286, 10.32], [0.269, 9.429, 5.61], [5.67, 9.144, 5.642], [10.188, 8.156, 11.3], [3.1, 7.277, 9.072], [2.613, 5.385, 7.45], [7.478, 7.434, 11.509], [7.86, 4.992, 8.011], [8.038, 2.604, 7.192], [5.947, 7.125, 12.028], [3.978, 0.631, 5.61], [2.709, 4.539, 6.066], [9.218, 6.22, 9.874], [3.446, 8.23, 10.346], [3.137, 3.019, 6.363], [5.168, 0.045, 7.907], [8.206, 8.943, 8.234], [1.001, 9.774, 9.417], [0.126, 0.5, 5.993], [1.202, 4.577, 5.474], [2.591, 0.856, 7.779], [4.271, 3.528, 11.536], [9.595, 8.329, 7.656], [6.825, 8.054, 5.916], [4.725, 7.68, 11.107], [2.78, 1.459, 6.278], [4.473, 1.549, 10.133], [8.992, 4.563, 5.672], [9.031, 6.982, 11.278], [10.44, 6.802, 5.681], [8.312, 3.206, 12.108], [10.389, 5.257, 6.154], [0.795, 9.29, 10.928], [3.793, 6.082, 8.291], [0.622, 10.496, 11.949], [9.256, 3.594, 9.728], [8.021, 2.878, 10.581], [3.939, 5.173, 5.178], [8.042, 10.459, 7.669], [7.034, 8.044, 7.545], [0.086, 0.824, 7.605], [4.993, 6.322, 7.248], [9.786, 8.22, 6.04], [7.77, 4.099, 6.662], [8.361, 9.174, 9.809], [9.235, 4.966, 8.881], [4.894, 0.139, 9.486], [6.305, 4.276, 6.003], [5.329, 0.082, 6.284], [1.587, 0.75, 13.057], [7.97, 1.132, 6.557], [10.423, 5.112, 7.789], [2.147, 8.35, 11.323], [0.712, 5.287, 14.576], [9.344, 4.26, 19.752], [5.407, 7.776, 23.384], [6.816, 5.272, 18.12], [4.333, 4.426, 19.767], [1.728, 6.256, 18.232], [4.397, 11.157, 19.742], [8.2, 6.123, 15.485], [8.17, 2.525, 21.622], [1.45, 9.522, 23.01], [4.036, 0.773, 21.911], [1.383, 0.733, 16.287], [9.284, 4.275, 21.911], [5.477, 6.158, 19.301], [5.448, 6.02, 21.428], [6.875, 10.702, 18.52], [6.707, 7.781, 18.904], [4.401, 9.38, 17.493], [7.849, 7.771, 23.436], [2.598, 0.773, 23.435], [2.921, 6.023, 21.623], [7.422, 8.561, 16.229], [0.157, 7.775, 23.382], [1.203, 1.071, 19.14], [5.407, 4.272, 23.386], [0.2, 9.521, 21.425], [2.598, 4.272, 23.438], [1.449, 6.022, 23.01], [7.849, 0.772, 23.435], [6.702, 9.522, 23.012], [6.538, 11.088, 15.657], [1.45, 2.52, 23.011], [9.584, 6.143, 17.646], [0.198, 6.023, 21.424], [9.356, 0.78, 19.844], [0.063, 9.669, 19.295], [4.2, 7.795, 19.725], [2.921, 2.524, 21.622], [8.172, 9.522, 21.621], [8.169, 6.024, 21.62], [9.866, 4.99, 15.924], [4.208, 6.069, 17.702], [1.398, 4.046, 19.509], [9.823, 7.756, 19.798], [7.848, 4.274, 23.438], [5.448, 2.515, 21.428], [3.026, 7.788, 17.77], [0.197, 2.514, 21.426], [2.94, 4.454, 18.343], [9.86, 9.363, 17.382], [6.7, 2.521, 23.012], [5.518, 9.504, 19.267], [7.965, 10.496, 16.852], [0.125, 5.841, 19.37], [-0.149, 2.508, 19.148], [-0.154, 1.932, 15.831], [4.035, 4.274, 21.915], [7.777, 6.857, 17.342], [2.598, 7.772, 23.436], [5.449, 9.52, 21.428], [0.332, 3.56, 17.102], [9.286, 0.774, 21.909], [6.701, 6.022, 23.013], [2.921, 9.523, 21.621], [0.158, 4.275, 23.38], [4.036, 7.775, 21.912], [5.408, 0.774, 23.384], [0.157, 0.773, 23.382], [9.116, 1.716, 17.452], [0.697, 9.393, 15.75], [2.277, 8.154, 15.943], [9.286, 7.773, 21.909], [6.02, 2.552, 19.026], [2.98, 0.781, 17.961], [5.83, 5.524, 11.769], [1.327, 5.156, 11.767], [2.17, 3.906, 10.01], [-0.162, 3.905, 12.849], [1.197, 6.922, 13.158], [0.726, 1.938, 13.772], [8.131, 8.112, 14.116], [5.838, 7.738, 13.494], [2.122, 10.082, 14.028], [10.33, 8.223, 14.398], [1.858, 9.127, 18.621], [4.723, 9.716, 14.855], [9.341, 10.766, 15.18], [7.499, 1.608, 13.766], [3.724, 2.855, 17.556], [9.195, 3.406, 14.884]]}, "notes_on_the_results": {"known_limit": "Where our DFT code holds a lanthanide's 4f shell in the core, it uses pslibrary's PAW files with an added f projector. That projector was set by agreement with VASP, so a repeat in VASP isn't wholly independent. "}, "run_times": ["melt and quench of 2 cells with the learned potential PET-MAD, 64 runs (162 atoms): 2,085 to 5,682 s each on 4 vCPUs (AMD EPYC, Intel Xeon).", "r²SCAN relaxation in our DFT code, 128 runs (162 atoms): 158 to 825 s each on 16 vCPUs (AMD EPYC, Intel Xeon).", "HSE06 single point in our DFT code, 4 runs (162 atoms): 717 to 1,024 s each on 16 vCPUs (Intel Xeon)."]}